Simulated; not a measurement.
{"formula": "BaIr2P2", "space_group": "I4/mmm", "property": "surface energy and work function", "of": {"face": "(1 0 1)", "termination": "P, with Ir at 0.38 Å beneath it as cut"}, "method": {"name": "r²SCAN on a slab", "program": "dft", "known_error": "In our r²SCAN tests, work functions were 0.2 eV too low on average and up to 0.7 (37 faces of 16 crystals), and five elements' mean surface energies within 21% of measurement; compounds' are untested."}, "notes": ["The surface stress is rough: in our test on one face of a metal, it went from 0.8 to 1.9 N/m with the mesh and the thickness.", "The cut breaks 15.1 Ba–P (3.39 Å), 7.6 Ir–Ir (2.80 Å) and 7.6 Ir–P (2.36 Å) bonds per nm², for the two new faces together.", "The slab is bare and stoichiometric. A learned potential (PET-OMat) chose its cut and starting positions, from which r²SCAN relaxed it. A reconstruction may have been missed, and no other thickness was tried.", "The values leave out spin–orbit coupling.", "The remaining notes are on the crystal's structure and ground state.", "A real form can lie above another if it is made at high pressure or temperature. DFT can also misrank two forms, as r²SCAN puts rutile above anatase, and hcp Co above bcc."], "caution": "Some of these results are doubtful; see the notes after them.", "values": {"surface_energy_J_per_m2": 0.91, "work_function_eV": 3.92, "tensile_surface_stress_averaged_over_directions_N_per_m": -0.2, "outer_atoms_move_out_from_slab_middle_A": {"P": 0.12}}, "structure": {"cell": {"a": 3.958, "c": 12.758}, "sites": [["Ba", "2a", 0, 0, 0], ["Ir", "4d", 0, 0.5, 0.25], ["P", "4e", 0, 0, 0.3504]], "relaxed_in": "r²SCAN", "starting_structure": "a measured one from the Crystallography Open Database", "slab": {"atoms": 20, "thickness_A": 15.1, "surface_cell": {"a": 3.96, "b": 6.97, "gamma": 106.5}}}, "ground_state": {"method": "r²SCAN", "program": "dft", "energy_above_hull_meV_per_atom": 28, "magnetic_order": "none"}, "notes_on_the_results": {"notes": ["Those differ slightly, which adds to the error of any difference between the runs, and can by itself fail a check.", "Relaxing moves P atoms by up to 1.2 Å, so the values are of a face that has rearranged, and may no longer end as it was cut.", "Another cut of this face, which the learned potential puts about as low or lower, wasn't calculated to the end or failed a check.", "The remaining notes are on the crystal's structure and ground state.", "The crystal lies 28 meV per atom above another structure of this formula, one from Alexandria in space group C2/c."]}, "run_times": {"this_property": ["The learned potential PET-OMat, first guess at the structure, which DFT may not use (5 atoms): 7 s on 4 vCPUs (AMD EPYC).", "The learned potential PET-OMat, screening and relaxations of candidate slabs, 3 runs (at most 112 atoms): from 48 s (1 face) to 3.4 min (12 faces) on 16 vCPUs (AMD EPYC), summing to 5.4 min.", "r²SCAN relaxation in a fixed cell, 4 runs (cell with vacuum): from 17 s (20 atoms, 49 k-points, 6 steps) to 75 s (40 atoms, 30 k-points, 9 steps) on 16 vCPUs (AMD EPYC), summing to 3.3 min.", "r²SCAN single point (20 atoms, 100 k-points, cell with vacuum): 25 s on 16 vCPUs (AMD EPYC).", "r²SCAN single point, 5 runs: from 21 s (10 atoms, 1,100 k-points) to 72 s (40 atoms, 56 k-points, cell with vacuum) on 16 vCPUs (AMD EPYC), summing to 3.5 min.", "r²SCAN single point, 2 runs (5 atoms): 58 s (2,016 k-points) and 68 s (2,254 k-points) on 4 vCPUs (AMD EPYC).", "Together these used 3.5 vCPU-hours.", "These runs were for 4 cuts of its faces together."]}}